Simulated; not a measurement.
{"material": "amorphous Zr₀.₉Mg₀.₁O₁.₉ on 4H-SiC", "family": "amorphous insulators on GaN and silicon carbide", "design": {"channel": "4H-SiC", "host": "Zr", "guest": "Mg", "share": 0.1, "nitrogen": 0}, "what": "one periodic stack of amorphous Zr₀.₉Mg₀.₁O₁.₉ and 4H-SiC(0001), with two interfaces", "formula": "Mg3Zr29C120H24O73Si120", "method": "Quenched from the melt with the learned potential PET-MAD, and partly relaxed in r²SCAN with the channel's inner planes held. The barriers use this stack's line-up, HSE06 edges for the channel, and dielectric-dependent PBE0 edges for the vibrating glass. The channel is two mirrored halves, whose backs are capped with hydrogen and face each other across a gap.", "check_against_measurements": {"summary": "Barriers for holes were compared with 18 photoemission values from three groups, mostly of simple oxides on GaN. A change of insulator within one group's values was 0.63 eV off, against 1.03 eV for predicting no change, but among the metal oxides alone it was hardly better than predicting no change. Barriers for electrons failed the same check (1.6 eV off, no better than no change), and oxynitrides, the interface's own dipole and the other properties are unchecked.", "properties": {"barrier for holes": {"bar": "missed, with an error in a change of 0.63 eV, where 0.5 was allowed and predicting no change gives 1.03", "least_change_taken_as_resolved": "0.65 eV"}}, "failed": {"barrier for electrons": "an error in a change of 1.63 eV, against a bar of 0.50 and 1.60 for predicting no change"}}, "known_limit": "Against 12 measured cases on GaN and SiC, ten of this method's conduction edges were within about 0.8 eV, as often high as low. MgO's was about 3 eV too low, and that of an oxide of Al and Ti 1.5 eV too high. So a change in the barrier for electrons between insulators was no better than predicting none.", "caveats": ["By our own rule, a cell is partly crystallised if its cations' strongest Bragg peak is over half a perfect crystal's. Glassy ones have 0.15 to 0.4 of it, and some lie between.", "The hybrid's gaps of these glasses can miss those of real films by about 2 eV either way. Silica's is 9.9 eV against a measured 8.9 (Afanas'ev and Stesmans, 2000), and MgO's barriers on GaN are 2.3 eV for holes and 0.1 for electrons, against a measured 1.2 and 2.8 (Supardan and colleagues, 2019)."], "quench_ps": 13.8, "partly_crystallised": false, "strongest_bragg_peak_of_the_cations": 0.329, "barriers_ev": {"electrons": 0.467, "holes": 1.916}, "r2scan_gap_at_one_k_point_ev": 2.697, "largest_force_left_ev_angstrom": 0.073, "structure_from_learned_potential": {"lattice_angstrom": [[9.228, 5.328, 0.0], [-9.228, 5.328, 0.0], [0.0, 0.0, 43.675]], "sites_fractional": [["Si", 0.0008, 0.5012, 0.6275], ["Si", 0.1669, 0.8383, 0.6271], ["Si", 0.005, 0.0059, 0.6285], ["Si", 0.1662, 0.336, 0.6272], ["Si", 0.3317, 0.6675, 0.627], ["Si", 0.3374, 0.174, 0.6294], ["Si", 0.503, 0.504, 0.6265], ["Si", 0.6653, 0.8325, 0.628], ["Si", 0.4968, 0.0019, 0.628], ["Si", 0.6683, 0.3368, 0.6266], ["Si", 0.8354, 0.6719, 0.6276], ["Si", 0.8326, 0.1676, 0.6269], ["C", 0.1669, 0.6703, 0.6133], ["C", 0.3337, 0.0053, 0.6138], ["C", 0.1701, 0.1709, 0.6138], ["C", 0.3335, 0.5022, 0.613], ["C", 0.4993, 0.8354, 0.6136], ["C", 0.501, 0.3362, 0.613], ["C", 0.6686, 0.6699, 0.6127], ["C", 0.8344, 0.9998, 0.614], ["C", 0.6649, 0.167, 0.6131], ["C", 0.8355, 0.5042, 0.6135], ["C", 0.0018, 0.8384, 0.613], ["C", 0.9996, 0.3344, 0.6128], ["Si", 0.1666, 0.6673, 0.5699], ["Si", 0.3335, 0.0013, 0.5701], ["Si", 0.1674, 0.1672, 0.5702], ["Si", 0.3332, 0.5003, 0.5697], ["Si", 0.4999, 0.8338, 0.57], ["Si", 0.4997, 0.3334, 0.5699], ["Si", 0.6672, 0.6674, 0.5697], ["Si", 0.8336, 0.9995, 0.5703], ["Si", 0.666, 0.1663, 0.5699], ["Si", 0.8337, 0.5008, 0.57], ["Si", 0.0002, 0.8344, 0.5699], ["Si", 0.9998, 0.3334, 0.5697], ["C", 0.1667, 0.5, 0.5555], ["C", 0.3333, 0.8333, 0.5555], ["C", 0.1667, 1.0, 0.5555], ["C", 0.3333, 0.3333, 0.5555], ["C", 0.5, 0.6667, 0.5555], ["C", 0.5, 0.1667, 0.5555], ["C", 0.6667, 0.5, 0.5555], ["C", 0.8333, 0.8333, 0.5555], ["C", 0.6667, 1.0, 0.5555], ["C", 0.8333, 0.3333, 0.5555], ["C", 0.0, 0.6667, 0.5555], ["C", 0.0, 0.1667, 0.5555], ["Si", 0.1667, 0.5, 0.5122], ["Si", 0.3333, 0.8333, 0.5122], ["Si", 0.1667, 1.0, 0.5122], ["Si", 0.3333, 0.3333, 0.5122], ["Si", 0.5, 0.6667, 0.5122], ["Si", 0.5, 0.1667, 0.5122], ["Si", 0.6667, 0.5, 0.5122], ["Si", 0.8333, 0.8333, 0.5122], ["Si", 0.6667, 1.0, 0.5122], ["Si", 0.8333, 0.3333, 0.5122], ["Si", 0.0, 0.6667, 0.5122], ["Si", 0.0, 0.1667, 0.5122], ["C", 0.1667, 0.6667, 0.4977], ["C", 0.3333, 0.0, 0.4977], ["C", 0.1667, 0.1667, 0.4977], ["C", 0.3333, 0.5, 0.4977], ["C", 0.5, 0.8333, 0.4977], ["C", 0.5, 0.3333, 0.4977], ["C", 0.6667, 0.6667, 0.4977], ["C", 0.8333, 0.0, 0.4977], ["C", 0.6667, 0.1667, 0.4977], ["C", 0.8333, 0.5, 0.4977], ["C", 0.0, 0.8333, 0.4977], ["C", 0.0, 0.3333, 0.4977], ["Si", 0.1667, 0.6667, 0.4545], ["Si", 0.3333, 0.0, 0.4545], ["Si", 0.1667, 0.1667, 0.4545], ["Si", 0.3333, 0.5, 0.4545], ["Si", 0.5, 0.8333, 0.4545], ["Si", 0.5, 0.3333, 0.4545], ["Si", 0.6667, 0.6667, 0.4545], ["Si", 0.8333, 0.0, 0.4545], ["Si", 0.6667, 0.1667, 0.4545], ["Si", 0.8333, 0.5, 0.4545], ["Si", 0.0, 0.8333, 0.4545], ["Si", 0.0, 0.3333, 0.4545], ["C", 1.0, 0.5, 0.4402], ["C", 0.1667, 0.8333, 0.4402], ["C", 0.0, 0.0, 0.4402], ["C", 0.1667, 0.3333, 0.4402], ["C", 0.3333, 0.6667, 0.4402], ["C", 0.3333, 0.1667, 0.4402], ["C", 0.5, 0.5, 0.4402], ["C", 0.6667, 0.8333, 0.4402], ["C", 0.5, 1.0, 0.4402], ["C", 0.6667, 0.3333, 0.4402], ["C", 0.8333, 0.6667, 0.4402], ["C", 0.8333, 0.1667, 0.4402], ["Si", 1.0, 0.5, 0.3969], ["Si", 0.1667, 0.8333, 0.3969], ["Si", 0.0, 0.0, 0.3969], ["Si", 0.1667, 0.3333, 0.3969], ["Si", 0.3333, 0.6667, 0.3969], ["Si", 0.3333, 0.1667, 0.3969], ["Si", 0.5, 0.5, 0.3969], ["Si", 0.6667, 0.8333, 0.3969], ["Si", 0.5, 1.0, 0.3969], ["Si", 0.6667, 0.3333, 0.3969], ["Si", 0.8333, 0.6667, 0.3969], ["Si", 0.8333, 0.1667, 0.3969], ["C", 0.1667, 0.6667, 0.3824], ["C", 0.3333, 0.0, 0.3824], ["C", 0.1667, 0.1667, 0.3824], ["C", 0.3333, 0.5, 0.3824], ["C", 0.5, 0.8333, 0.3824], ["C", 0.5, 0.3333, 0.3824], ["C", 0.6667, 0.6667, 0.3824], ["C", 0.8333, 0.0, 0.3824], ["C", 0.6667, 0.1667, 0.3824], ["C", 0.8333, 0.5, 0.3824], ["C", 0.0, 0.8333, 0.3824], ["C", 0.0, 0.3333, 0.3824], ["H", 0.1667, 0.6667, 0.3579], ["H", 0.3333, 0.0, 0.3579], ["H", 0.1667, 0.1667, 0.3579], ["H", 0.3333, 0.5, 0.3579], ["H", 0.5, 0.8333, 0.3579], ["H", 0.5, 0.3333, 0.3579], ["H", 0.6667, 0.6667, 0.3579], ["H", 0.8333, 0.0, 0.3579], ["H", 0.6667, 0.1667, 0.3579], ["H", 0.8333, 0.5, 0.3579], ["H", 0.0, 0.8333, 0.3579], ["H", 0.0, 0.3333, 0.3579], ["Si", 0.0047, 0.5067, 0.9998], ["Si", 0.172, 0.8418, 0.0], ["Si", 0.0037, 0.0068, 0.9986], ["Si", 0.1686, 0.3366, 0.9997], ["Si", 0.3337, 0.6679, 0.003], ["Si", 0.3396, 0.1745, 0.9994], ["Si", 0.5021, 0.505, 0.9999], ["Si", 0.6709, 0.8371, 0.9992], ["Si", 0.504, 0.0036, 0.0001], ["Si", 0.6706, 0.3391, 0.9997], ["Si", 0.8385, 0.6755, 0.9977], ["Si", 0.8373, 0.1724, 0.0005], ["C", 0.1686, 0.6723, 0.0151], ["C", 0.3381, 0.0061, 0.014], ["C", 0.1696, 0.1704, 0.0137], ["C", 0.3348, 0.5013, 0.0151], ["C", 0.5037, 0.8362, 0.0143], ["C", 0.5052, 0.3399, 0.0143], ["C", 0.6708, 0.671, 0.0135], ["C", 0.8359, 0.0042, 0.0137], ["C", 0.6701, 0.1717, 0.0143], ["C", 0.8371, 0.5071, 0.0131], ["C", 0.0032, 0.8396, 0.0133], ["C", 0.0028, 0.3387, 0.0143], ["Si", 0.1665, 0.6675, 0.058], ["Si", 0.3341, 0.0012, 0.0574], ["Si", 0.167, 0.167, 0.0572], ["Si", 0.3335, 0.4995, 0.058], ["Si", 0.5011, 0.8341, 0.0577], ["Si", 0.501, 0.3345, 0.0575], ["Si", 0.6677, 0.6673, 0.0572], ["Si", 0.8338, 0.0005, 0.0573], ["Si", 0.6672, 0.1677, 0.0576], ["Si", 0.8338, 0.5015, 0.0571], ["Si", 0.0002, 0.8344, 0.0571], ["Si", 0.0004, 0.3342, 0.0576], ["C", 0.1667, 0.5, 0.0719], ["C", 0.3333, 0.8333, 0.0719], ["C", 0.1667, 1.0, 0.0719], ["C", 0.3333, 0.3333, 0.0719], ["C", 0.5, 0.6667, 0.0719], ["C", 0.5, 0.1667, 0.0719], ["C", 0.6667, 0.5, 0.0719], ["C", 0.8333, 0.8333, 0.0719], ["C", 0.6667, 1.0, 0.0719], ["C", 0.8333, 0.3333, 0.0719], ["C", 0.0, 0.6667, 0.0719], ["C", 0.0, 0.1667, 0.0719], ["Si", 0.1667, 0.5, 0.1153], ["Si", 0.3333, 0.8333, 0.1153], ["Si", 0.1667, 1.0, 0.1153], ["Si", 0.3333, 0.3333, 0.1153], ["Si", 0.5, 0.6667, 0.1153], ["Si", 0.5, 0.1667, 0.1153], ["Si", 0.6667, 0.5, 0.1153], ["Si", 0.8333, 0.8333, 0.1153], ["Si", 0.6667, 1.0, 0.1153], ["Si", 0.8333, 0.3333, 0.1153], ["Si", 0.0, 0.6667, 0.1153], ["Si", 0.0, 0.1667, 0.1153], ["C", 0.1667, 0.6667, 0.1297], ["C", 0.3333, 0.0, 0.1297], ["C", 0.1667, 0.1667, 0.1297], ["C", 0.3333, 0.5, 0.1297], ["C", 0.5, 0.8333, 0.1297], ["C", 0.5, 0.3333, 0.1297], ["C", 0.6667, 0.6667, 0.1297], ["C", 0.8333, 0.0, 0.1297], ["C", 0.6667, 0.1667, 0.1297], ["C", 0.8333, 0.5, 0.1297], ["C", 0.0, 0.8333, 0.1297], ["C", 0.0, 0.3333, 0.1297], ["Si", 0.1667, 0.6667, 0.173], ["Si", 0.3333, 0.0, 0.173], ["Si", 0.1667, 0.1667, 0.173], ["Si", 0.3333, 0.5, 0.173], ["Si", 0.5, 0.8333, 0.173], ["Si", 0.5, 0.3333, 0.173], ["Si", 0.6667, 0.6667, 0.173], ["Si", 0.8333, 0.0, 0.173], ["Si", 0.6667, 0.1667, 0.173], ["Si", 0.8333, 0.5, 0.173], ["Si", 0.0, 0.8333, 0.173], ["Si", 0.0, 0.3333, 0.173], ["C", 1.0, 0.5, 0.1872], ["C", 0.1667, 0.8333, 0.1872], ["C", 0.0, 0.0, 0.1872], ["C", 0.1667, 0.3333, 0.1872], ["C", 0.3333, 0.6667, 0.1872], ["C", 0.3333, 0.1667, 0.1872], ["C", 0.5, 0.5, 0.1872], ["C", 0.6667, 0.8333, 0.1872], ["C", 0.5, 1.0, 0.1872], ["C", 0.6667, 0.3333, 0.1872], ["C", 0.8333, 0.6667, 0.1872], ["C", 0.8333, 0.1667, 0.1872], ["Si", 1.0, 0.5, 0.2306], ["Si", 0.1667, 0.8333, 0.2306], ["Si", 0.0, 0.0, 0.2306], ["Si", 0.1667, 0.3333, 0.2306], ["Si", 0.3333, 0.6667, 0.2306], ["Si", 0.3333, 0.1667, 0.2306], ["Si", 0.5, 0.5, 0.2306], ["Si", 0.6667, 0.8333, 0.2306], ["Si", 0.5, 1.0, 0.2306], ["Si", 0.6667, 0.3333, 0.2306], ["Si", 0.8333, 0.6667, 0.2306], ["Si", 0.8333, 0.1667, 0.2306], ["C", 0.1667, 0.6667, 0.245], ["C", 0.3333, 0.0, 0.245], ["C", 0.1667, 0.1667, 0.245], ["C", 0.3333, 0.5, 0.245], ["C", 0.5, 0.8333, 0.245], ["C", 0.5, 0.3333, 0.245], ["C", 0.6667, 0.6667, 0.245], ["C", 0.8333, 0.0, 0.245], ["C", 0.6667, 0.1667, 0.245], ["C", 0.8333, 0.5, 0.245], ["C", 0.0, 0.8333, 0.245], ["C", 0.0, 0.3333, 0.245], ["H", 0.1667, 0.6667, 0.2695], ["H", 0.3333, 0.0, 0.2695], ["H", 0.1667, 0.1667, 0.2695], ["H", 0.3333, 0.5, 0.2695], ["H", 0.5, 0.8333, 0.2695], ["H", 0.5, 0.3333, 0.2695], ["H", 0.6667, 0.6667, 0.2695], ["H", 0.8333, 0.0, 0.2695], ["H", 0.6667, 0.1667, 0.2695], ["H", 0.8333, 0.5, 0.2695], ["H", 0.0, 0.8333, 0.2695], ["H", 0.0, 0.3333, 0.2695], ["Zr", 0.0868, 0.2036, 0.8093], ["O", 0.8469, 0.6931, 0.6647], ["O", 0.1172, 0.6525, 0.8436], ["O", 0.1676, 0.8465, 0.6651], ["O", 0.6328, 0.0342, 0.8982], ["Zr", 0.5548, 0.2556, 0.7014], ["O", 0.1358, 0.3959, 0.8363], ["O", 0.181, 0.8444, 0.9624], ["O", 0.5923, 0.8856, 0.7758], ["Zr", 0.0949, 0.4432, 0.6995], ["O", 0.3529, 0.7369, 0.9103], ["O", 0.8902, 0.3966, 0.8371], ["O", 0.915, 0.0654, 0.7772], ["O", 0.8872, 0.8025, 0.8843], ["Zr", 0.4498, 0.4236, 0.7551], ["O", 0.0476, 0.3448, 0.7793], ["O", 0.925, 0.4112, 0.7274], ["O", 0.6615, 0.7894, 0.9043], ["O", 0.8487, 0.7522, 0.7315], ["O", 0.6517, 0.439, 0.7259], ["O", 0.9226, 0.0309, 0.8392], ["O", 0.7823, 0.761, 0.7946], ["O", 0.6638, 0.3352, 0.6636], ["Zr", 0.4724, 0.6316, 0.6944], ["O", 0.318, 0.9503, 0.8606], ["O", 0.9928, 0.0083, 0.9608], ["O", 0.2537, 0.232, 0.7771], ["O", 0.0123, 0.4973, 0.6644], ["Zr", 0.8687, 0.2121, 0.7512], ["Zr", 0.0123, 0.2492, 0.9287], ["Zr", 0.4087, 0.7191, 0.7607], ["Zr", 0.743, 0.9663, 0.8681], ["O", 0.5192, 0.0079, 0.9629], ["Zr", 0.0083, 0.4735, 0.876], ["O", 0.676, 0.49, 0.9098], ["Zr", 0.6682, 0.01, 0.692], ["O", 0.4939, 0.5111, 0.9621], ["O", 0.0915, 0.9055, 0.8057], ["Mg", 0.5884, 0.0518, 0.7976], ["O", 0.679, 0.7797, 0.8452], ["Mg", 0.8396, 0.5134, 0.936], ["O", 0.4843, 0.9954, 0.6664], ["Mg", 0.5823, 0.6107, 0.8122], ["O", 0.1359, 0.4088, 0.8971], ["O", 0.163, 0.335, 0.6649], ["Zr", 0.6513, 0.6077, 0.8781], ["O", 0.3252, 0.6614, 0.6652], ["Zr", 0.6616, 0.1601, 0.9346], ["O", 0.2533, 0.6195, 0.7232], ["Zr", 0.7247, 0.4017, 0.8132], ["Zr", 0.8577, 0.8625, 0.9288], ["O", 0.0185, 0.6186, 0.9065], ["O", 0.658, 0.1622, 0.7188], ["O", 0.5241, 0.2007, 0.9092], ["O", 0.0258, 0.0165, 0.6666], ["Zr", 0.7709, 0.8651, 0.7586], ["Zr", 0.2869, 0.8104, 0.6991], ["O", 0.013, 0.5205, 0.962], ["Zr", 0.2853, 0.3719, 0.868], ["O", 0.2473, 0.7052, 0.7898], ["O", 0.6259, 0.0228, 0.8403], ["Zr", 0.4821, 0.6832, 0.9328], ["Zr", 0.4556, 0.3383, 0.929], ["O", 0.4809, 0.4952, 0.8483], ["O", 0.3461, 0.188, 0.6678], ["O", 0.8213, 0.1558, 0.6639], ["O", 0.1088, 0.0156, 0.7249], ["O", 0.3811, 0.22, 0.7305], ["O", 0.355, 0.1942, 0.9628], ["Zr", 0.8978, 0.8237, 0.834], ["O", 0.6474, 0.8245, 0.666], ["O", 0.6014, 0.4582, 0.786], ["O", 0.6777, 0.3411, 0.9616], ["O", 0.0534, 0.7022, 0.7149], ["O", 0.1574, 0.333, 0.9624], ["O", 0.4885, 0.8306, 0.7132], ["O", 0.7732, 0.591, 0.8402], ["O", 0.5606, 0.6568, 0.7376], ["Zr", 0.2554, 0.0495, 0.7617], ["O", 0.51, 0.518, 0.6636], ["Zr", 0.1959, 0.2052, 0.6995], ["O", 0.8403, 0.1793, 0.9623], ["O", 0.8468, 0.6894, 0.9593], ["Zr", 0.0737, 0.5101, 0.8059], ["O", 0.2777, 0.249, 0.9036], ["O", 0.9038, 0.0569, 0.9065], ["O", 0.7374, 0.2406, 0.7821], ["Zr", 0.5168, 0.0981, 0.8687], ["Zr", 0.1853, 0.6964, 0.9365], ["O", 0.3256, 0.6601, 0.9655], ["O", 0.2231, 0.2075, 0.8397], ["O", 0.3225, 0.9456, 0.7314], ["Zr", 0.8671, 0.5628, 0.7399], ["O", 0.4481, 0.5208, 0.9047], ["O", 0.7945, 0.0128, 0.7253], ["O", 0.4036, 0.5543, 0.7839], ["O", 0.0455, 0.252, 0.7186], ["O", 0.3818, 0.0096, 0.7922], ["Zr", 0.9872, 0.8351, 0.695], ["O", 0.9188, 0.5484, 0.7833], ["Zr", 0.2351, 0.853, 0.8222], ["O", 0.866, 0.3184, 0.91], ["O", 0.6728, 0.8291, 0.961], ["O", 0.5722, 0.2534, 0.8383], ["O", 0.3357, 0.4248, 0.7136]]}, "structure_after_r2scan": {"lattice_angstrom": [[9.228, 5.328, 0.0], [-9.228, 5.328, 0.0], [0.0, 0.0, 43.675]], "sites_fractional": [["Si", 0.9994, 0.4977, 0.628], ["Si", 0.165, 0.8339, 0.6269], ["Si", 0.0028, 0.0014, 0.6285], ["Si", 0.1644, 0.3322, 0.6269], ["Si", 0.3303, 0.6655, 0.6261], ["Si", 0.3349, 0.1695, 0.629], ["Si", 0.5012, 0.5001, 0.6261], ["Si", 0.6635, 0.8282, 0.6271], ["Si", 0.4978, 0.0004, 0.6278], ["Si", 0.6646, 0.3311, 0.6279], ["Si", 0.8333, 0.6675, 0.6278], ["Si", 0.8313, 0.1641, 0.6272], ["C", 0.1646, 0.6666, 0.6131], ["C", 0.3326, 0.0016, 0.6139], ["C", 0.1678, 0.1672, 0.6137], ["C", 0.3319, 0.4993, 0.6129], ["C", 0.4985, 0.8333, 0.6133], ["C", 0.4995, 0.3326, 0.6131], ["C", 0.6674, 0.6661, 0.6125], ["C", 0.8331, 0.9969, 0.614], ["C", 0.6651, 0.1652, 0.6131], ["C", 0.8327, 0.4992, 0.6143], ["C", 0.9999, 0.8344, 0.6131], ["C", 0.9981, 0.3315, 0.613], ["Si", 0.166, 0.6665, 0.5698], ["Si", 0.3334, 0.0007, 0.5701], ["Si", 0.167, 0.1665, 0.5701], ["Si", 0.3328, 0.4997, 0.5697], ["Si", 0.4998, 0.8336, 0.5698], ["Si", 0.4996, 0.3328, 0.5699], ["Si", 0.6672, 0.6668, 0.5696], ["Si", 0.8335, 0.999, 0.5702], ["Si", 0.6662, 0.1662, 0.57], ["Si", 0.8331, 0.4997, 0.5704], ["Si", 0.9998, 0.8337, 0.5699], ["Si", 0.9994, 0.3329, 0.5699], ["C", 0.1667, 0.5, 0.5555], ["C", 0.3333, 0.8333, 0.5555], ["C", 0.1667, 1.0, 0.5555], ["C", 0.3333, 0.3333, 0.5555], ["C", 0.5, 0.6667, 0.5555], ["C", 0.5, 0.1667, 0.5555], ["C", 0.6667, 0.5, 0.5555], ["C", 0.8333, 0.8333, 0.5555], ["C", 0.6667, 1.0, 0.5555], ["C", 0.8333, 0.3333, 0.5555], ["C", 0.0, 0.6667, 0.5555], ["C", 0.0, 0.1667, 0.5555], ["Si", 0.1667, 0.5, 0.5122], ["Si", 0.3333, 0.8333, 0.5122], ["Si", 0.1667, 1.0, 0.5122], ["Si", 0.3333, 0.3333, 0.5122], ["Si", 0.5, 0.6667, 0.5122], ["Si", 0.5, 0.1667, 0.5122], ["Si", 0.6667, 0.5, 0.5122], ["Si", 0.8333, 0.8333, 0.5122], ["Si", 0.6667, 1.0, 0.5122], ["Si", 0.8333, 0.3333, 0.5122], ["Si", 0.0, 0.6667, 0.5122], ["Si", 0.0, 0.1667, 0.5122], ["C", 0.1667, 0.6667, 0.4977], ["C", 0.3333, 0.0, 0.4977], ["C", 0.1667, 0.1667, 0.4977], ["C", 0.3333, 0.5, 0.4977], ["C", 0.5, 0.8333, 0.4977], ["C", 0.5, 0.3333, 0.4977], ["C", 0.6667, 0.6667, 0.4977], ["C", 0.8333, 0.0, 0.4977], ["C", 0.6667, 0.1667, 0.4977], ["C", 0.8333, 0.5, 0.4977], ["C", 0.0, 0.8333, 0.4977], ["C", 0.0, 0.3333, 0.4977], ["Si", 0.1667, 0.6667, 0.4545], ["Si", 0.3333, 0.0, 0.4545], ["Si", 0.1667, 0.1667, 0.4545], ["Si", 0.3333, 0.5, 0.4545], ["Si", 0.5, 0.8333, 0.4545], ["Si", 0.5, 0.3333, 0.4545], ["Si", 0.6667, 0.6667, 0.4545], ["Si", 0.8333, 0.0, 0.4545], ["Si", 0.6667, 0.1667, 0.4545], ["Si", 0.8333, 0.5, 0.4545], ["Si", 0.0, 0.8333, 0.4545], ["Si", 0.0, 0.3333, 0.4545], ["C", 1.0, 0.5, 0.4402], ["C", 0.1667, 0.8333, 0.4402], ["C", 0.0, 0.0, 0.4402], ["C", 0.1667, 0.3333, 0.4402], ["C", 0.3333, 0.6667, 0.4402], ["C", 0.3333, 0.1667, 0.4402], ["C", 0.5, 0.5, 0.4402], ["C", 0.6667, 0.8333, 0.4402], ["C", 0.5, 1.0, 0.4402], ["C", 0.6667, 0.3333, 0.4402], ["C", 0.8333, 0.6667, 0.4402], ["C", 0.8333, 0.1667, 0.4402], ["Si", 1.0, 0.5, 0.3969], ["Si", 0.1667, 0.8333, 0.3969], ["Si", 0.0, 0.0, 0.3969], ["Si", 0.1667, 0.3333, 0.3969], ["Si", 0.3333, 0.6667, 0.3969], ["Si", 0.3333, 0.1667, 0.3969], ["Si", 0.5, 0.5, 0.3969], ["Si", 0.6667, 0.8333, 0.3969], ["Si", 0.5, 1.0, 0.3969], ["Si", 0.6667, 0.3333, 0.3969], ["Si", 0.8333, 0.6667, 0.3969], ["Si", 0.8333, 0.1667, 0.3969], ["C", 0.1667, 0.6667, 0.3824], ["C", 0.3333, 0.0, 0.3824], ["C", 0.1667, 0.1667, 0.3824], ["C", 0.3333, 0.5, 0.3824], ["C", 0.5, 0.8333, 0.3824], ["C", 0.5, 0.3333, 0.3824], ["C", 0.6667, 0.6667, 0.3824], ["C", 0.8333, 0.0, 0.3824], ["C", 0.6667, 0.1667, 0.3824], ["C", 0.8333, 0.5, 0.3824], ["C", 0.0, 0.8333, 0.3824], ["C", 0.0, 0.3333, 0.3824], ["H", 0.1667, 0.6667, 0.3579], ["H", 0.3333, 0.0, 0.3579], ["H", 0.1667, 0.1667, 0.3579], ["H", 0.3333, 0.5, 0.3579], ["H", 0.5, 0.8333, 0.3579], ["H", 0.5, 0.3333, 0.3579], ["H", 0.6667, 0.6667, 0.3579], ["H", 0.8333, 0.0, 0.3579], ["H", 0.6667, 0.1667, 0.3579], ["H", 0.8333, 0.5, 0.3579], ["H", 0.0, 0.8333, 0.3579], ["H", 0.0, 0.3333, 0.3579], ["Si", 0.0011, 0.5017, 0.0001], ["Si", 0.1698, 0.8368, 0.9999], ["Si", 0.9998, 1.0, 0.9986], ["Si", 0.1663, 0.3334, 0.0006], ["Si", 0.331, 0.6649, 0.0033], ["Si", 0.3346, 0.1674, 0.0008], ["Si", 0.4981, 0.4983, 0.0006], ["Si", 0.6651, 0.8297, 0.9991], ["Si", 0.5017, 0.0001, 0.9998], ["Si", 0.6652, 0.3319, 0.9998], ["Si", 0.8349, 0.6684, 0.9983], ["Si", 0.835, 0.1678, 0.9989], ["C", 0.1656, 0.6681, 0.0153], ["C", 0.3354, 0.001, 0.0144], ["C", 0.1653, 0.1652, 0.014], ["C", 0.3328, 0.4985, 0.0154], ["C", 0.501, 0.8328, 0.0143], ["C", 0.5011, 0.3341, 0.0148], ["C", 0.6674, 0.6656, 0.0137], ["C", 0.8324, 0.9989, 0.0129], ["C", 0.6686, 0.1674, 0.0141], ["C", 0.8328, 0.5007, 0.0132], ["C", 0.0007, 0.8345, 0.0132], ["C", 0.9998, 0.3342, 0.0141], ["Si", 0.166, 0.6669, 0.058], ["Si", 0.3337, 0.0, 0.0575], ["Si", 0.1659, 0.1658, 0.0574], ["Si", 0.3331, 0.4992, 0.0581], ["Si", 0.5008, 0.8336, 0.0576], ["Si", 0.5005, 0.3336, 0.0577], ["Si", 0.667, 0.6664, 0.0572], ["Si", 0.833, 0.9997, 0.0569], ["Si", 0.6672, 0.1669, 0.0574], ["Si", 0.8329, 0.5002, 0.0571], ["Si", 1.0, 0.8336, 0.057], ["Si", 0.9995, 0.3333, 0.0574], ["C", 0.1667, 0.5, 0.0719], ["C", 0.3333, 0.8333, 0.0719], ["C", 0.1667, 1.0, 0.0719], ["C", 0.3333, 0.3333, 0.0719], ["C", 0.5, 0.6667, 0.0719], ["C", 0.5, 0.1667, 0.0719], ["C", 0.6667, 0.5, 0.0719], ["C", 0.8333, 0.8333, 0.0719], ["C", 0.6667, 1.0, 0.0719], ["C", 0.8333, 0.3333, 0.0719], ["C", 0.0, 0.6667, 0.0719], ["C", 0.0, 0.1667, 0.0719], ["Si", 0.1667, 0.5, 0.1153], ["Si", 0.3333, 0.8333, 0.1153], ["Si", 0.1667, 1.0, 0.1153], ["Si", 0.3333, 0.3333, 0.1153], ["Si", 0.5, 0.6667, 0.1153], ["Si", 0.5, 0.1667, 0.1153], ["Si", 0.6667, 0.5, 0.1153], ["Si", 0.8333, 0.8333, 0.1153], ["Si", 0.6667, 1.0, 0.1153], ["Si", 0.8333, 0.3333, 0.1153], ["Si", 0.0, 0.6667, 0.1153], ["Si", 0.0, 0.1667, 0.1153], ["C", 0.1667, 0.6667, 0.1297], ["C", 0.3333, 0.0, 0.1297], ["C", 0.1667, 0.1667, 0.1297], ["C", 0.3333, 0.5, 0.1297], ["C", 0.5, 0.8333, 0.1297], ["C", 0.5, 0.3333, 0.1297], ["C", 0.6667, 0.6667, 0.1297], ["C", 0.8333, 0.0, 0.1297], ["C", 0.6667, 0.1667, 0.1297], ["C", 0.8333, 0.5, 0.1297], ["C", 0.0, 0.8333, 0.1297], ["C", 0.0, 0.3333, 0.1297], ["Si", 0.1667, 0.6667, 0.173], ["Si", 0.3333, 0.0, 0.173], ["Si", 0.1667, 0.1667, 0.173], ["Si", 0.3333, 0.5, 0.173], ["Si", 0.5, 0.8333, 0.173], ["Si", 0.5, 0.3333, 0.173], ["Si", 0.6667, 0.6667, 0.173], ["Si", 0.8333, 0.0, 0.173], ["Si", 0.6667, 0.1667, 0.173], ["Si", 0.8333, 0.5, 0.173], ["Si", 0.0, 0.8333, 0.173], ["Si", 0.0, 0.3333, 0.173], ["C", 1.0, 0.5, 0.1872], ["C", 0.1667, 0.8333, 0.1872], ["C", 0.0, 0.0, 0.1872], ["C", 0.1667, 0.3333, 0.1872], ["C", 0.3333, 0.6667, 0.1872], ["C", 0.3333, 0.1667, 0.1872], ["C", 0.5, 0.5, 0.1872], ["C", 0.6667, 0.8333, 0.1872], ["C", 0.5, 1.0, 0.1872], ["C", 0.6667, 0.3333, 0.1872], ["C", 0.8333, 0.6667, 0.1872], ["C", 0.8333, 0.1667, 0.1872], ["Si", 1.0, 0.5, 0.2306], ["Si", 0.1667, 0.8333, 0.2306], ["Si", 0.0, 0.0, 0.2306], ["Si", 0.1667, 0.3333, 0.2306], ["Si", 0.3333, 0.6667, 0.2306], ["Si", 0.3333, 0.1667, 0.2306], ["Si", 0.5, 0.5, 0.2306], ["Si", 0.6667, 0.8333, 0.2306], ["Si", 0.5, 1.0, 0.2306], ["Si", 0.6667, 0.3333, 0.2306], ["Si", 0.8333, 0.6667, 0.2306], ["Si", 0.8333, 0.1667, 0.2306], ["C", 0.1667, 0.6667, 0.245], ["C", 0.3333, 0.0, 0.245], ["C", 0.1667, 0.1667, 0.245], ["C", 0.3333, 0.5, 0.245], ["C", 0.5, 0.8333, 0.245], ["C", 0.5, 0.3333, 0.245], ["C", 0.6667, 0.6667, 0.245], ["C", 0.8333, 0.0, 0.245], ["C", 0.6667, 0.1667, 0.245], ["C", 0.8333, 0.5, 0.245], ["C", 0.0, 0.8333, 0.245], ["C", 0.0, 0.3333, 0.245], ["H", 0.1667, 0.6667, 0.2695], ["H", 0.3333, 0.0, 0.2695], ["H", 0.1667, 0.1667, 0.2695], ["H", 0.3333, 0.5, 0.2695], ["H", 0.5, 0.8333, 0.2695], ["H", 0.5, 0.3333, 0.2695], ["H", 0.6667, 0.6667, 0.2695], ["H", 0.8333, 0.0, 0.2695], ["H", 0.6667, 0.1667, 0.2695], ["H", 0.8333, 0.5, 0.2695], ["H", 0.0, 0.8333, 0.2695], ["H", 0.0, 0.3333, 0.2695], ["Zr", 0.0651, 0.1607, 0.8103], ["O", 0.8435, 0.6842, 0.665], ["O", 0.1067, 0.6163, 0.8442], ["O", 0.1628, 0.8356, 0.6649], ["O", 0.6238, 0.0155, 0.8984], ["Zr", 0.5336, 0.2094, 0.7007], ["O", 0.1308, 0.3626, 0.8347], ["O", 0.1775, 0.8372, 0.9624], ["O", 0.5765, 0.855, 0.7755], ["Zr", 0.0897, 0.429, 0.6994], ["O", 0.3243, 0.6871, 0.9092], ["O", 0.8765, 0.3648, 0.8373], ["O", 0.8896, 0.0344, 0.7784], ["O", 0.8552, 0.7652, 0.8849], ["Zr", 0.4789, 0.4281, 0.7495], ["O", 0.0317, 0.3094, 0.7799], ["O", 0.9266, 0.3995, 0.7281], ["O", 0.6325, 0.7539, 0.9045], ["O", 0.8496, 0.7351, 0.7322], ["O", 0.6508, 0.4152, 0.726], ["O", 0.8948, 0.9889, 0.8395], ["O", 0.7596, 0.7245, 0.7945], ["O", 0.65, 0.3164, 0.6649], ["Zr", 0.4648, 0.6236, 0.6927], ["O", 0.3034, 0.9174, 0.8607], ["O", 0.9901, 0.9989, 0.96], ["O", 0.2131, 0.1629, 0.7812], ["O", 0.0126, 0.4949, 0.6652], ["Zr", 0.8596, 0.1864, 0.7511], ["Zr", 0.0545, 0.1924, 0.9296], ["Zr", 0.3936, 0.688, 0.7611], ["Zr", 0.7185, 0.9283, 0.8681], ["O", 0.5164, 0.0052, 0.9628], ["Zr", 0.9801, 0.4427, 0.8787], ["O", 0.6576, 0.4773, 0.9128], ["Zr", 0.6711, 0.9956, 0.6916], ["O", 0.4858, 0.4941, 0.9628], ["O", 0.0605, 0.8498, 0.8117], ["Mg", 0.5697, 0.0184, 0.7977], ["O", 0.6472, 0.7375, 0.8456], ["Mg", 0.8284, 0.4952, 0.9354], ["O", 0.4918, 0.9981, 0.6663], ["Mg", 0.5609, 0.5679, 0.8127], ["O", 0.0885, 0.3478, 0.8962], ["O", 0.1593, 0.3277, 0.6646], ["Zr", 0.6219, 0.5718, 0.878], ["O", 0.3249, 0.6631, 0.6644], ["Zr", 0.6657, 0.1518, 0.9338], ["O", 0.2504, 0.6086, 0.7222], ["Zr", 0.7092, 0.3654, 0.8126], ["Zr", 0.8311, 0.8306, 0.9292], ["O", 0.0104, 0.6077, 0.9063], ["O", 0.6666, 0.1494, 0.7188], ["O", 0.5024, 0.1773, 0.9086], ["O", 0.0221, 0.0072, 0.6667], ["Zr", 0.7571, 0.8372, 0.7591], ["Zr", 0.286, 0.8027, 0.6981], ["O", 0.0056, 0.5161, 0.9625], ["Zr", 0.256, 0.334, 0.8682], ["O", 0.2333, 0.6646, 0.7901], ["O", 0.5978, 0.9797, 0.8407], ["Zr", 0.4588, 0.6482, 0.9331], ["Zr", 0.449, 0.3156, 0.9307], ["O", 0.4521, 0.4501, 0.8484], ["O", 0.3389, 0.1774, 0.6674], ["O", 0.8213, 0.1497, 0.6642], ["O", 0.1083, 0.004, 0.7237], ["O", 0.3759, 0.2201, 0.7309], ["O", 0.3436, 0.1785, 0.964], ["Zr", 0.8719, 0.7813, 0.8351], ["O", 0.6441, 0.8154, 0.6651], ["O", 0.5838, 0.4202, 0.7864], ["O", 0.6625, 0.3279, 0.9616], ["O", 0.0686, 0.7085, 0.7177], ["O", 0.1605, 0.329, 0.9633], ["O", 0.484, 0.8205, 0.7129], ["O", 0.745, 0.5492, 0.8411], ["O", 0.5651, 0.6459, 0.7345], ["Zr", 0.2587, 0.0345, 0.7582], ["O", 0.5052, 0.5104, 0.6631], ["Zr", 0.1912, 0.1956, 0.6987], ["O", 0.8392, 0.171, 0.9609], ["O", 0.8398, 0.677, 0.96], ["Zr", 0.0574, 0.4732, 0.8071], ["O", 0.2326, 0.2107, 0.9095], ["O", 0.8808, 0.0197, 0.9071], ["O", 0.7227, 0.2073, 0.7822], ["Zr", 0.4998, 0.0681, 0.8692], ["Zr", 0.1717, 0.683, 0.9366], ["O", 0.3214, 0.657, 0.9659], ["O", 0.1887, 0.1588, 0.8449], ["O", 0.3578, 0.9846, 0.7209], ["Zr", 0.8659, 0.5452, 0.7402], ["O", 0.4183, 0.4768, 0.9051], ["O", 0.7916, 0.9878, 0.7248], ["O", 0.4046, 0.5276, 0.7809], ["O", 0.0391, 0.2354, 0.7182], ["O", 0.3566, 0.9613, 0.7885], ["Zr", 0.9849, 0.8244, 0.695], ["O", 0.9036, 0.5173, 0.7834], ["Zr", 0.2179, 0.8145, 0.8229], ["O", 0.816, 0.3262, 0.9073], ["O", 0.6589, 0.8106, 0.9608], ["O", 0.5533, 0.2098, 0.8357], ["O", 0.3296, 0.4175, 0.7126]]}, "definitions": "The barrier for holes is the channel's valence edge less the insulator's, and that for electrons is the insulator's conduction edge less the channel's. By our own rule, the glass's valence edge passes over one filled level for every 20 anions, which in oxides usually puts it 0.2 to 0.7 eV under the highest, and with nitrogen can put it further. Its conduction edge passes over up to as many empty levels that are spread over fewer than ten atoms.", "run_times": ["r²SCAN and HSE06 on the channel's crystal (8 atoms): 8 s on 16 vCPUs (Intel Xeon).", "melt, quench and vibrations of the glass with PET-MAD, 6 runs (104 atoms): 2,527 to 2,628 s each on 4 vCPUs (AMD EPYC).", "r²SCAN relaxation of the glass in the DFT code, 6 runs (104 atoms): 164 to 568 s each on 16 vCPUs (AMD EPYC).", "levels of the glass in the DFT code, once with HSE06 and twice with dielectric-dependent PBE0, 6 runs (104 atoms): 197 to 679 s each on 16 vCPUs (AMD EPYC, Intel Xeon).", "melt and quench of the insulator on the channel with PET-MAD, 10 runs (273 atoms): 1,093 to 2,692 s each on 16 vCPUs (AMD EPYC).", "r²SCAN relaxation of the stack in the DFT code, 10 runs (369 atoms): 146 to 376 s each on 16 vCPUs (AMD EPYC, Intel Xeon)."]}